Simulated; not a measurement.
{"step": "Si3H8* → SiH3SiH2* + SiH3*", "covered_by": "Cl*, 14 in the cell, or 9.2 a nm²", "face": "TaSi₂(10-12)", "about": "Part of a network of reactions for the thermal atomic layer deposition of TaSi2 on itself. The slab was cut from the crystal at rev-vdW-DF2's lattice (a = 4.800, c = 6.586 Å), and is 7.6 Å thick, with its lowest 52% of atoms held and Si outermost. In rev-vdW-DF2 it had the lowest surface energy of 24 endings of 6 low-index faces that aren't polar, each in its smallest cell, at chemical potentials midway between those of the film's equilibria with its two neighbouring solids. In rev-vdW-DF2's tests of this slab with Cl, CO and an adatom, a finer k-mesh than the energies' moved an energy of adsorption by up to 0.009 eV (0.6%), a wider cell (where the site was the same) by 0.01 eV (0.7%), and more held layers by 0.06 eV (3.8%), where the percentages are of those energies' mean size.", "method": "Plane-wave PAW DFT in our DFT code. rev-vdW-DF2 made the structures and vibrations, from starts that learned potentials proposed, and r²SCAN+rVV10, optB88-vdW and RPBE are single points on those structures. optB88-vdW is close kin to rev-vdW-DF2, so their agreement shows little. RPBE has no dispersion, so it binds large fragments too weakly, to the slab and to each other. A star marks what is adsorbed. Energies are electronic, with no zero-point energy unless they say so. PET-MAD ran with D3 dispersion. The slab is Ta27Si60, with its lowest 45 atoms held, in a cell of 1.53 nm² by 27.5 Å, with a dipole correction. Its k-mesh is 2×2 shifted for structures and 3×3 shifted for energies, which are extrapolated from a Gaussian smearing of 0.2 eV. Each energy had a search for lower electronic states. rev-vdW-DF2's also tested for a magnet, and the other methods have spin only where it found one. In a bond or a structure the slab's atoms are marked (s) and the layer's (l), and z is from the slab's highest atom under the layer alone. Atoms count as bonded within 1.22 times the sum of their covalent radii plus 0.1 Å, and hollows of different stacking aren't told apart. Wavenumbers are with the slab held still, so by the reduced mass the stretch of a bond to one of its atoms is too low, by up to about half where that atom is much the lighter. The layer is held still too, so the stretch of a heavy atom's bond to one of its light atoms can be several times too low. The layer's copies are spectators, and whatever the equation names is added to them. Every structure has that same count, which stay whole on the slab but are arranged anew, and its energy is taken against the layer alone, as its own search arranged it, which needn't be the lowest way. What is added can squeeze the spectators into the rest of a small cell, which can cost more than on a wide face at this coverage. Only a metal atom that is added, bare or in a complex, may bond to spectators, and not if one of its ligands is their like. Any other bond to one counts as another species, and so as another step. Whether such a layer would form, or last at a process's temperature, isn't tested here. Each reactant and product is at its lowest found, in a cell of its own with the whole layer. But Si3H8* was sought by landing the free molecule, so a lower form may lie behind a barrier. A path may pass through such a form, and the values still count from the given one.", "the_layer_alone_in_rev-vdW-DF2": {"copies_by_their_bonds": {"Cl to 1 Si and 1 Ta": 8, "Cl to 1 Si": 6}, "it_rebuilds_the_face": "It moves atoms of the slab by up to about 1.4 Å."}, "search": "The learned potential PET-MAD began 36 scans and 80 guesses with the bonds half made, tried tops in 144 further arrangements of the spectators, and refined the lowest.", "known_errors": ["Against 15 barriers of small molecules on Ru, Rh, Ir and NiAl, derived from measurements (three are those of functionals that match molecular beams, one of them RPBE), the mean absolute error was 0.41 eV (46% of the mean size) in rev-vdW-DF2, 0.50 (55%) in r²SCAN+rVV10, 0.35 (39%) in optB88-vdW and 0.16 (18%) in RPBE. On average rev-vdW-DF2 put the 7 from the gas 0.56 eV (77%) too low, the 5 splittings on the surface 0.29 eV (31%) too low and the 3 recombinations 0.28 eV (22%) too high. In rev-vdW-DF2, 29 differences between them of over 0.2 eV (0.87 on average) were 58% off, and 86% had the right sign. So rev-vdW-DF2 missed our pass mark (0.2 eV and 25%, with differences under 50% off and 85% right in sign). RPBE met it. Trends between faces are barely tested. No measured case had a halogen, a precursor or a large ligand, or was on Mo or a silicide.", "That check is of clean faces. Among spectators only two values were checked, water's binding among O on Ru and CO's barrier to burning among O on Rh (with 0.44 of a layer, against the measured 0.5), and the mean absolute error was 0.18 eV (20% of the mean size) in rev-vdW-DF2, 0.33 (37%) in r²SCAN+rVV10, 0.18 (21%) in optB88-vdW and 0.27 (30%) in RPBE. These are too few for a pass.", "A lower arrangement may exist. A fragment that is no step's reactant has seldom had such a start.", "Of 161 random states and tops on covered faces, a search twice as long from another seed found one lower by over 0.1 eV for 29 (18%), by 1.12 eV at most, and only a higher one for 25. It found one for 1 of the 2 that had none.", "In 14 random cases with no spin in the narrower cells, VASP's r²SCAN+rVV10 gave the saddles' heights over their two ends within 0.008 eV of this program's on average (1.0% of their mean size), and 0.04 eV at worst."], "outcome": "Its barrier is unknown, which doesn't show that the step is slow. DFT converged no saddle on the lowest proposed path, and gave no sound estimate of its top.", "reaction_energy_eV": {"covered": {"r²SCAN+rVV10": 1.44, "optB88-vdW": 1.62, "RPBE": 2.87, "signs": "agree"}, "clean": {"rev-vdW-DF2": -1.3, "r²SCAN+rVV10": -1.5, "optB88-vdW": -1.01, "RPBE": -0.95}}, "notes": ["Si3H8* is bound differently on the clean face (Si to 1 Si and 2 Ta; H to 1 Ta (×2)), so the two faces' values are of unlike states."], "doubts": ["Some of these results are doubtful; see the notes after them."], "notes_on_the_results": {"doubts": ["Si3H8*, with the layer, moves an atom of the slab by about 1.41 Å, so it doesn't simply lie on the face as that was cut.", "In rev-vdW-DF2 1 of 6 starts of Si3H8* didn't stay as they were. The lowest of those became SiH3SiH2SiH2* + H*, 0.64 eV above the given state, which may be short-lived.", "On PET-MAD 15 of 56 starts of Si3H8* broke up, so it may split where it reaches the slab, as most of those starts put it in a ready hole in the layer. Its state is only the lowest that stayed whole.", "In rev-vdW-DF2 3 of 4 starts of Si3H8* on the clean face didn't stay as they were. The lowest of those became SiH3SiH2* + SiH2* + H*, 0.81 eV below the given state, which may be short-lived.", "On PET-MAD 12 of 48 starts of Si3H8* on the clean face broke up, so it may split as it lands. Its state is only the lowest that stayed whole.", "SiH3SiH2*, with the layer, moves an atom of the slab by about 1.69 Å, so it doesn't simply lie on the face as that was cut.", "SiH3*, with the layer, moves an atom of the slab by about 1.43 Å, so it doesn't simply lie on the face as that was cut.", "The layer itself may not last. In rev-vdW-DF2 a structure of it in which one of the slab's atoms left its site lay 0.32 eV lower, and was set aside."]}, "run_times": ["a search for a fragment's layers with the learned potential PET-MAD (108 atoms): 3,490 s on 16 vCPUs (AMD EPYC).", "anneals by molecular dynamics, and relaxations with a learned potential, and not DFT (101 atoms): 125 s on one shared H100.", "relaxations with a learned potential, and not DFT (101 atoms): 1 s on one shared H100.", "rev-vdW-DF2 relaxation of a slab in our DFT code, 4 runs (101 atoms): 120 to 196 s each on 16 vCPUs (AMD EPYC).", "rev-vdW-DF2 single point on a slab in our DFT code, with a search for lower electronic states, 3 runs (101 atoms): 53 to 532 s each on 16 vCPUs (AMD EPYC).", "a search for a fragment's poses with the learned potential PET-MAD (98 atoms): 548 s on 16 vCPUs (AMD EPYC).", "a search for a step's saddles with the learned potential PET-MAD, 2 runs (98 to 112 atoms): 1,046 to 4,735 s each on 16 vCPUs (AMD EPYC).", "a search for a fragment's poses among spectators with the learned potential PET-MAD (112 atoms): 1,061 s on 16 vCPUs (AMD EPYC).", "rev-vdW-DF2 search for a saddle and its ends in our DFT code, with the learned potential PET-MAD choosing the steps (112 atoms): 6,535 s on 16 vCPUs (AMD EPYC).", "r²SCAN+rVV10 single point on a slab in our DFT code, with a search for lower electronic states (101 atoms): 284 s on 16 vCPUs (AMD EPYC).", "optB88-vdW single point on a slab in our DFT code, with a search for lower electronic states (101 atoms): 117 s on 16 vCPUs (AMD EPYC).", "RPBE single point on a slab in our DFT code, with a search for lower electronic states (101 atoms): 97 s on 16 vCPUs (AMD EPYC).", "rev-vdW-DF2 relaxation of a held top in our DFT code, with the learned potential PET-MAD choosing the steps (112 atoms): 209 s on 16 vCPUs (AMD EPYC)."]}